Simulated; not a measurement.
{"formula": "Mg2Pt3O8", "space_group": "R-3m", "property": "elastic stiffness", "method": {"name": "r²SCAN, from the stresses under strains of about 1% with the atoms relaxed, at 0 K", "program": "dft", "known_error": "In our tests of r²SCAN on semiconductors and insulators without moments, the bulk modulus was typically 6% from the measured one (167 crystals), and the shear modulus 4%, mostly too high (57)."}, "notes": ["The constants are the independent ones, in Voigt's notation, with x along a and y in the plane of a and b.", "The first three moduli are a polycrystal's, as Hill's means of Reuss's and Voigt's bounds, and they give the sound speeds and the Debye temperature. The hydrostatic bulk modulus is a single crystal's, in the limit of zero pressure. The minimum conductivity is Cahill's estimate of what vibrations alone would carry in the same solid fully disordered, at high temperature, and isn't the crystal's.", "An elastically stable crystal can still have unstable vibrations.", "The values leave out spin–orbit coupling.", "The remaining notes are on the crystal's structure and ground state.", "In our tests on compounds of Rh, Ir, Pd, Pt or Au with oxygen or a halogen, the gap in r²SCAN was typically 30 to 50% narrower than HSE06's, which may itself be too wide."], "caution": "Some of these results are doubtful; see the notes after them.", "values": {"bulk_modulus_GPa": 145, "shear_modulus_GPa": 43.5, "young_modulus_GPa": 119, "poisson_ratio": 0.36, "elastically_stable": true, "elastic_constants_GPa": {"C11": 263, "C12": 105, "C13": 85.0, "C33": 235, "C44": 16.8, "C14": -0.6}, "density_g_per_cm3": 8.29, "hydrostatic_bulk_modulus_GPa": 144, "bulk_modulus_bounds_GPa": [144, 145], "shear_modulus_bounds_GPa": [32.0, 54.9], "universal_anisotropy_index": 3.6, "bulk_over_shear_modulus": 3.33, "young_moduli_along_x_y_z_GPa": [209, 209, 195], "linear_compressibilities_along_x_y_z_per_TPa": [2.09, 2.09, 2.75], "longitudinal_sound_speed_km_per_s": 4.95, "transverse_sound_speed_km_per_s": 2.29, "mean_sound_speed_km_per_s": 2.58, "debye_temperature_K": 338, "minimum_lattice_thermal_conductivity_W_per_m_K": 1.0}, "structure": {"cell": {"a": 6.018, "c": 14.593}, "sites": [["Mg", "6c", 0, 0, 0.353], ["Pt", "9d", 0.5, 0, 0.5], ["O", "6c", 0, 0, 0.0983], ["O", "18h", 0.1521, 0.8479, 0.2457]], "relaxed_in": "r²SCAN", "starting_structure": "a calculated one, made by putting other elements into a structure from the Materials Project or the Crystallography Open Database and relaxing it with the learned potential PET-OMat"}, "ground_state": {"method": "r²SCAN", "program": "dft", "energy_above_hull_meV_per_atom": 27, "magnetic_order": "none"}, "notes_on_the_results": {"notes": ["The crystal is so anisotropic that its polycrystal's shear modulus, and what follows from that, is only a rough guide."]}, "run_times": {"this_property": ["r²SCAN relaxation in a fixed cell for the elastic constants, 5 runs (13 atoms, 5×5×5 k-mesh): from 6 s (1 step) to 27 s (4 steps) on 4 vCPUs, summing to 94 s."]}}